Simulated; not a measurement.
{"formula": "MnPa4O10", "space_group": "I4/m", "property": "magnetic ordering temperature, exchange couplings and magnons", "method": {"name": "r²SCAN linear response, with a classical Monte Carlo", "program": "The DFT code and UppASD 6.0.2", "known_error": "For each of ten metals of 3d elements in our tests, it gave too high an ordering temperature, by a factor of up to two, and for SrFeO₃ by four."}, "notes": ["The spins are turned slightly, with all the electrons free to relax, and the energy is mapped on E = −Σ J e·e over pairs of unit vectors, so a positive J favours parallel spins.", "The response is on a k-mesh of 648 points, with 162 empty bands and a smearing of 0.1 eV.", "The Curie–Weiss temperature is much rougher than an ordering temperature, and can have the wrong sign where couplings compete.", "The remaining notes are on the crystal's structure and ground state.", "Few compounds of Pa have been made, so a missing competing phase is likelier than usual.", "A partly filled 5f shell has several states in r²SCAN, and a calculation can end in one that is up to 0.1 eV per atom above the lowest, with another gap and another ranking of the magnetic orders.", "Without a U, r²SCAN can turn an insulating oxide or halide with moments into a metal.", "r²SCAN can give a metal moments that are too large, or that the real one lacks, and can choose the wrong order."], "caution": "Some of these results are doubtful; see the notes after them.", "structure": {"cell": {"a": 8.511, "c": 5.379}, "sites": [["Mn", "2a", 0, 0, 0], ["Pa", "8h", 0.2041, 0.3982, 0], ["O", "4d", 0, 0.5, 0.25], ["O", "16i", 0.1008, 0.2041, 0.2541]], "relaxed_in": "r²SCAN", "starting_structure": "a calculated one from the Alexandria database"}, "values": {"curie_temperature_K": null}, "ground_state": {"method": "r²SCAN", "program": "dft", "energy_above_hull_meV_per_atom": 0, "magnetic_order": "ferrimagnetic"}, "notes_on_the_results": {"notes": ["Because of the f moments of Pa, none of the figures below is given as a value.", "An oxide or a halide without a gap is often a false metal, whose couplings can be far from the real crystal's.", "In this calculation it is a metal. Its spins are Mn 2.99 μB, with what they induce around them. The moment on Pa (0.37 μB) counts as induced, and not as a spin. Spin–orbit coupling is left out, and the functional describes the f moments of Pa badly, so what follows may be far from the truth.", "The chief couplings in meV, each with the first atom's number of such neighbours: Mn–Mn +0.78 (2 at 5.38 Å), +0.95 (8 at 6.59 Å), +0.50 (4 at 8.51 Å), +0.29 (16 at 10.07 Å).", "All of one atom's couplings add up to: Mn +14.0 meV. The model fades them out between 7 and 14 Å, and each sum is of the faded ones, though the chief couplings are given whole.", "In the model this order is stable against every small turn, so no spiral, canting or other order lies lower.", "In a classical Monte Carlo (UppASD) it orders at 46 K, against 54 K in mean field. The order's stiffness depends on distant couplings, which fade out of the model between 7 and 14 Å, so the Monte Carlo's figure is rough. The Curie–Weiss temperature is +54 K.", "Magnons, by UppASD's linear spin-wave theory without anisotropy: their band is 12 meV wide, and the stiffness D of ħω = Dq² is 91 meV Å². That is an exchange stiffness A of 0.56 pJ/m. But the long waves depend too much on distant couplings for that to be given as a value. The higher magnons would be broadened by the electrons' spin flips.", "The remaining notes are on the crystal's structure and ground state.", "The ground state's moments on protactinium are the spins alone, without the orbital moments that spin–orbit coupling brings. The real moments on protactinium, and their order, may be quite different, or they may vanish.", "The ground state's Fermi level lies about 0.4 eV above a gap of about 2.3 eV, with 2 electrons between them for every 15 atoms. r²SCAN puts the filled 5f levels of protactinium too high and the empty ones too low, which can close a gap, and then makes its magnetic order unreliable.", "Spin–orbit coupling takes the ground state's density of states at the Fermi level from 0.40 to 0.57 per eV per atom. So large a change may come from a sharp peak, and is then unreliable."]}, "run_times": {"this_property": ["r²SCAN single point with exchange couplings (15 atoms, 648 k-points, spin-polarised): 29 min on 16 vCPUs (Intel Xeon).", "UppASD, classical Heisenberg Monte Carlo temperature scan with the model's ground state and spin waves (1 spin and 34 couplings per cell, supercells of some thousands of spins): 19 s on 16 vCPUs (Intel Xeon).", "Together these used 7.8 vCPU-hours."]}}